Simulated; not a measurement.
{"formula": "Cs2Bi2PaS6", "space_group": "C2/m", "property": "refractive index and optical absorption", "method": {"name": "r²SCAN+rVV10 by independent particles, moved to HSE06's gap, without excitons, local fields, phonons or spin–orbit coupling", "program": "dft", "known_error": "In our test on PbTe, whose gap spin–orbit coupling nearly closes, this method falsely made it a solar cell of 28% efficiency."}, "notes": ["Spin–orbit coupling, which is left out, splits a partly filled f shell, and may change the gap and this spectrum markedly.", "The onsets share the error of HSE06's gap. We have no test on such magnets, and in our tests on four magnetic dioxides of actinides HSE06 missed the measured gap by 0.3 eV on average.", "Coordinates of k are in the reciprocal axes of the conventional cell.", "The remaining notes are on the crystal's structure and ground state.", "Few compounds of Pa have been made, so a missing competing phase is likelier than usual.", "A partly filled 5f shell has several states in r²SCAN, and a calculation can end in one that is up to 0.1 eV per atom above the lowest, with another gap and another ranking of the magnetic orders.", "r²SCAN puts the filled 5f levels of protactinium too high and the empty ones too low, so the real gap may be much wider than r²SCAN's.", "The ground state's two gaps alone don't show whether spin–orbit coupling has inverted the bands.", "With spin–orbit coupling a gap in r²SCAN+rVV10 is usually too narrow, unless the bands are inverted, so it needn't be nearer the real one than the gap without.", "r²SCAN+rVV10 can choose the wrong magnetic order, or give one to a crystal that really has none."], "caution": "Some of these results are doubtful; see the notes after them.", "values": {"refractive_index_at_long_wavelengths": 2.35, "electronic_permittivity": 5.52, "refractive_index_at_589_nm": 2.51, "refractive_index_at_589_nm_by_polarisation": {"perpendicular to the ab plane": 2.3, "along a": 2.6, "along b": 2.62}, "birefringence_at_long_wavelengths": 0.218, "birefringence_at_589_nm": 0.321, "abbe_number": null, "onset_of_direct_absorption_at_1_per_μm_eV": 2.22, "onset_above_band_gap_eV": 0.19, "onset_of_direct_absorption_at_10_per_μm_eV": 4.41, "direct_absorption_at_589_nm_per_μm": 0.017, "efficiency_of_an_ideal_solar_cell_0.5_μm_thick_by_direct_absorption_percent": 12.3}, "structure": {"cell": {"a": 7.087, "b": 12.287, "c": 8.545, "beta": 106.69}, "sites": [["Cs", "4g", 0, 0.1699, 0], ["Bi", "4h", 0, 0.3328, 0.5], ["Pa", "2c", 0, 0, 0.5], ["S", "4i", 0.2594, 0, 0.3153], ["S", "8j", 0.2258, 0.1628, 0.6847]], "relaxed_in": "r²SCAN+rVV10", "starting_structure": "a calculated one from the Alexandria database"}, "ground_state": {"method": "r²SCAN+rVV10", "program": "dft", "energy_above_hull_meV_per_atom": 40, "magnetic_order": "ferromagnetic", "kind_of_order_is_decided_in_this_method": false}, "notes_on_the_results": {"notes": ["Spin–orbit coupling takes much of r²SCAN+rVV10's gap, so this spectrum, which lacks it, may be far from the real one.", "Every transition is moved up by 1.30 eV, which makes the least direct gap 2.10 eV, as in HSE06. The band gap in HSE06 is 2.03 eV, and without a phonon or the flip of a spin nothing is absorbed between the two.", "The transition across r²SCAN+rVV10's least direct gap, at the zone-boundary point k = (0.5, 0.5, 0), is forbidden or nearly so: its Kane energy 2|p|²/m is under 0.01 eV. The first transition at that point whose mean Kane energy is 1 eV or more lies 2.47 eV higher.", "Some polarisation reaches 1 per μm at 2.20 eV, and at 2.84 eV all of them do, a spread of 0.65 eV. The first polarisation lies along b and the last perpendicular to the ab plane, 90° apart. In between, the strongest absorption falls back to 1.0 per μm, at 2.55 eV.", "Up to 9 eV, the mean ε₂, smoothed by 0.1 eV, has peaks of 0.38 at 2.3 eV and 14 at 5.1 eV.", "Light of 589 nm lies above the direct gap, so the index there is the real part of a complex one, which we haven't tested and which can change fast with the wavelength. The mean index rises by 0.0524 from 656 to 486 nm, for an Abbe number of 28.9, which doesn't count, since the crystal absorbs at or near those wavelengths.", "Sunlight (AM1.5G) offers 14.0 mA/cm² above the band gap of 2.03 eV, of which a film 500 nm thick on a mirror, with no reflection at its front, absorbs 7.8 by direct transitions. With only the radiative loss of a perfect absorber with that gap, a film's efficiency would be 12.3%. That is as uncertain as the absorption near the edge.", "The shift exceeds the gap that it corrects, so the strength of the absorption near the edge is uncertain. Where that absorption is strong, the index is uncertain too, even at long wavelengths. In a magnet one shift for all transitions is crude, and those within an ion's own shell, which colour many such crystals, are missing. With Bi and Pa, spin–orbit coupling could lower the edge by anything from almost nothing to about 1.2 eV, and no value from this spectrum is corrected for that. If p, d or f levels of Bi and Pa form a band edge, spin–orbit coupling mixes them, which can brighten a weak or forbidden transition, though not one that parity forbids, and can shrink the spread between polarisations. r²SCAN+rVV10 misplaces the f levels of Pa, so the transitions from or to them are unreliable.", "The remaining notes are on the crystal's structure and ground state.", "The ground state's moments on protactinium are the spins alone, without the orbital moments that spin–orbit coupling brings. The real moments on protactinium, and their order, may be quite different, or they may vanish.", "The magnetic order is undecided, since the lowest states are too close to rank with confidence. The spins lie 7.1 Å or more apart and hardly couple, so they would be paramagnetic at all but the lowest temperatures."]}, "run_times": {"this_property": ["HSE06 single point with band energies, 2 runs (11 atoms, 3×3×3 k-mesh, bands at 6 k-points, spin-polarised): 5.4 to 5.7 min each on 16 vCPUs (Intel Xeon).", "PBEsol+U single point, 2 runs (11 atoms, 8 k-points, spin-polarised): 21 to 30 s each on 4 vCPUs (Intel Xeon).", "PBEsol+U search for the lowest filling of the orbitals (11 atoms, 8 k-points, spin-polarised, light settings): 19 s on 4 vCPUs (Intel Xeon).", "r²SCAN+rVV10 single point with independent-particle optics, 2 runs (11 atoms, 108 k-points, spin-polarised): 74 s (1 k-point for the optics, 31 empty bands) and 9.2 min (74 empty bands, k·p interpolation between the k-points) on 16 vCPUs (Intel Xeon).", "Together these used 5.8 vCPU-hours."]}}